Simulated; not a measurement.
{"film": "amorphous In–Ga–Zn oxide (In:Ga:Zn = 2:1:1)", "defect": "one F in place of an O", "series": "F atoms in place of O in amorphous In–Ga–Zn oxide (In:Ga:Zn = 2:1:1), from site to site", "method": "Plane-wave PAW DFT in our DFT code, at the one k-point (¼, ¼, ¼) and at the film's own fixed lattice. r²SCAN found the structures, with the middle of a smooth cutoff at 330 eV in the searches and then at 540 eV. HSE06, DD-PBE0 and HISS are single points at those structures, at 510 eV. DD-PBE0 has 1/ε∞ = 0.267 of exact exchange, by the film's calculated ε∞, and HISS is a double range-separated hybrid. An even number of electrons was relaxed without spin, and then tested for a lower magnetic state in r²SCAN, but not in the hybrids. \"HSE06, relaxed\" is no single point, but has each structure converged again in HSE06. At each charge DFT relaxed starting structures about the site. Where a first round of those gave a form of the wanted sort, with an even number of electrons, a learned potential proposed more. The lowest form of that sort was taken, which needn't be the lowest in the cell. Where hops were searched, it then settled, step by step, into any lower minimum that it reaches with its charge kept, either over less than 0.2 eV or, if that minimum is no hop away, by a way no higher than its lowest hop. The film wasn't annealed about it. At +1 it's the ion F⁻ at the chosen O's site, or within 2.5 Å of it. At −1, r²SCAN searched for a form that traps two further electrons on metals, of which one lies within 4.2 Å of that site or of the ion. Where there is none, or the level (+1/−1) lies over the conduction edge, it's a shallow donor as far as this search shows, and any such trap is at most metastable. Its starts had the ion at or beside its site, so that form and level are for an ion that has had no time to diffuse away. Parting into a neutral vacancy and a distant ion is often lower, and is estimated apart, where both were calculated. That adds the vacancy's formation energy to that of the added ion that is its cell's lowest in r²SCAN, with no interaction or barrier. Charge 0 wasn't searched, since all three traps of one electron that we tested gave it to the band in a larger cell. A formation energy has the Fermi level at the same method's conduction edge, counts F from ½F₂ and O from ½O₂ at rest, and has Kumagai and Oba's correction for a charge's images. A level (q/q′) is the Fermi level at which those charges' lowest forms tie. Unless they say otherwise, levels are counted from the same method's conduction edge in the perfect cell, with its atoms at rest, so a positive one is in the band. The valence edge is that cell's highest filled level, and a level under it means that the holes would rather be in the band. Two charges' forms may lie at different places, and what is calculated from both then includes the energy of that move. The edges are from a 2×2×2 mesh through Γ. Electrons that spread over more than a quarter of the atoms are the band's, and give no value. Atoms' charges and spins, lengths and harmonic wavenumbers are r²SCAN's, the last with all but the defect's own atoms held. A free energy adds the ideal gases, those atoms' modes and an O₂'s spin states, less the chosen O's three modes for each O of the film that those atoms include or replace, and no other change in the film's vibrations or edges. To see whether the glass itself had relaxed, each of r²SCAN's forms was undone and relaxed, which can miss a gain. A form one hop away wasn't, and may include one. It's the end of a hop that was recorded, and others may end lower. In, Ga and Zn count as bonded to O, F or N within 2.65, 2.35 and 2.5 Å, and to Cl within 0.35 more. Two anions are bonded within 2.1 Å, or 2.3 with Cl. A metal's count of O leaves out an added O₂. Its bond to O is broken or made if it passes that length by 0.15 Å on both sides. Coordinates are in Å from the middle of the defect's anions, or from the O that has most of a lone hole, as are a form's distances to the chosen site and to other forms. The film's change leaves out any atom that is added or taken out, with its bonds.", "film's_making": "The film is modelled by 8 cubic, periodic and stoichiometric cells of 171 atoms, with no surface and no hydrogen of their own. A learned potential cooled each from a melt, at 10 K/ps from 1,900 to 700 K, at no pressure. r²SCAN relaxed the cells to zero pressure, though a cube keeps a shear stress of about 1 GPa, and aged them: it put a vacancy (neutral, and +2) or a proton at each O, or a hydride beside each metal atom, relaxed, undid that and relaxed again, and kept any form that was over 0.04 eV lower with no O–O or metal–metal bond. A wider search can still find lower ones. A sputtered or ALD film isn't made so, and its structure may differ.", "known_errors": "At 30 sites of ten such defects in three compositions, r²SCAN's search was repeated with up to twice the starts and other random shakes. Of their 55 forms, 51 kept their energy within 0.05 eV. The other four differed by 0.3 to 0.5 eV (20 to 35% of r²SCAN's mean gap), two each way, so a search can miss a lower form. The two that fell were among the five traps beside F or Cl, so the level (+1/−1) may well be too high, there by 0.15 eV. In cells four times as large, relaxed again in r²SCAN at the lower cutoff and with no new search, 55 formation energies moved by 0.13 eV, and 39 levels by 0.12 (root mean squares; both about 9% of that gap). Those of charged added O, of two holes and of two trapped electrons moved by up to 0.5. At the same structures, 16 r²SCAN levels differed in VASP by 0.04 eV, and 47 formation energies by 0.08 (root mean squares; 3 and 6% of that gap). From each method's conduction edge, 27 two-electron levels of added O, and of N, F or Cl in an O's place, lay on average 0.60 eV higher in r²SCAN than in the RPA with G₀W₀'s edge, and 0.42 higher in HSE06 (20 and 14% of G₀W₀'s gap). DD-PBE0's and HISS's differed from the RPA's by 2 and 4% of it (root mean squares).", "lab_check": "No energy or level of this defect in an amorphous film was compared with a measurement, so those and their trends with composition are unchecked. In crystals, the enthalpies of making ZnF₂ and GaF₃ from their metals' oxides and F₂, with O₂ given off, were compared with measured ones, at 298 K and with r²SCAN's harmonic modes. HSE06's were 2.5% off (0.05 eV for each F; a root mean square), within our bar of 0.2 eV, r²SCAN's and DD-PBE0's 3%, and HISS's 6%. In crystalline In₂O₃ and ZnO, r²SCAN's search found no form that traps further electrons. That agrees with measured films of In₂O₃ and (Mg,Zn)O, in which F is a shallow donor, though most of their F gives no carrier. HSE06's gap of amorphous InGaZnO₄ is 21% under measured ones, and DD-PBE0's and HISS's are 8 to 9% over.", "cell": {"atoms": "In36 Ga18 Zn18 O99", "side_Å": 13.0, "film's_density_g/cm³": 6.1}, "site": "cell 3, site 115 (In3Zn), an O that was chosen at random, apart from its cell's others", "that_O_in_the_perfect_film": {"its_metals_(and_how_many_O_each_has)": "Zn at 1.97 Å (4 O), In at 2.16 Å (5 O), In at 2.18 Å (6 O), In at 2.26 Å (6 O)", "Bader_charge_e": -1.31, "electron's_potential_energy_over_the_mean_at_O_eV": 0.05, "atoms_within_3.5_Å_of_it_xyz": "O 0.00 0.00 0.00; Zn -1.87 0.56 0.28; In -0.32 -1.82 1.12; In 0.73 -0.93 -1.83; In 0.73 2.01 0.73; O -1.35 2.41 0.11; O -2.00 -0.68 1.86; O 0.33 -2.76 -0.59; O 2.67 -0.98 -1.04; O -0.22 0.50 -3.00; O 0.17 1.42 2.83; O 2.62 1.11 1.43; O 1.16 -1.66 2.54; O 1.17 2.88 -1.29"}, "cell's_gap_eV": {"r²SCAN": 1.32, "HSE06": 2.39, "DD-PBE0": 3.25, "HISS": 3.36, "HSE06, relaxed": 2.46}, "calculated_static_permittivity_in_the_correction": 13.8, "charges": [{"charge": "+1", "starting_structures": "26, of which 1 went to another place or bonding", "it_is": "a fluoride ion", "its_anions": [{"atom": "F", "its_metals_(and_how_many_O_each_has)": "In at 2.22 Å (4 O), In at 2.30 Å (5 O), In at 2.39 Å (5 O), Zn at 2.46 Å (4 O)", "Bader_charge_e": -0.81}], "from_the_chosen_site_Å": 0.11, "film's_change": {"furthest_move": "O by 0.72 Å", "move_over_0.5_Å": "1 O and 1 Zn", "bonds_broken": "1 In–O", "bonds_made": "1 Zn–O"}, "atoms_within_3.5_Å_xyz": "F 0.00 0.00 0.00; In -0.46 -1.88 1.09; In 0.67 -1.00 -1.96; In 0.72 2.16 0.72; Zn -2.22 0.89 0.60; O -1.25 2.41 -0.08; O 0.23 -2.69 -0.65; O -2.05 -0.65 1.79; O 2.58 -0.95 -1.14; O -0.38 0.46 -2.93; O 2.52 1.14 1.33; O 0.10 1.43 2.74; O 1.05 -1.66 2.46; O 1.17 2.89 -1.34; In -0.54 2.44 -2.41; Zn 1.84 0.24 2.95", "its_own_atoms'_wavenumbers_cm⁻¹": [321, 282, 179], "formation_energy_eV": {"r²SCAN": -1.41, "HSE06": -1.25, "DD-PBE0": -0.89, "HISS": -0.93, "HSE06, relaxed": -1.18}, "of_which_the_images'_correction_in_r²SCAN_eV": 0.09, "to_add_for_a_free_energy_eV": {"against": "1 bar of F₂ and 0.2 bar of O₂"}}, {"charge": "−1", "starting_structures": "47, of which 26 shared their charge with a band, or had no bond to hold it", "it_is": "a fluoride ion, with two electrons trapped near it", "its_anions": [{"atom": "F", "its_metals_(and_how_many_O_each_has)": "In at 2.24 Å (4 O), Zn at 2.25 Å (4 O), In at 2.26 Å (5 O), In at 2.40 Å (4 O)", "Bader_charge_e": -0.81}], "trapped_electrons": {"of_the_highest_filled_level": "In with 3 O has 19% (and gains 0.62 e), In with 4 O has 16% (and gains 0.47 e)", "closest_of_those_metals": "In–In at 2.90 Å, against 3.64 in the perfect film"}, "from_the_chosen_site_Å": 0.39, "film's_change": {"furthest_move": "O by 2.96 Å", "move_over_0.5_Å": "4 O, 2 In and 1 Ga", "bonds_broken": "4 In–O and 1 Zn–O", "bonds_made": "3 In–O, 1 Ga–O and 2 Zn–O"}, "atoms_within_3.5_Å_xyz": "F 0.00 0.00 0.00; In -0.71 -1.99 0.74; Zn -2.22 0.41 -0.05; In 0.48 2.08 0.74; In 0.36 -0.85 -2.22; O -1.61 2.17 0.41; O -2.16 -1.16 -1.35; O 2.33 -0.99 -1.35; O -2.25 -0.80 1.60; O 2.35 1.03 1.33; O 0.12 -2.72 -0.98; O 0.81 -1.88 2.08; O 0.01 1.36 2.80; O 0.79 2.76 -1.35; In -0.42 1.87 -2.85; Zn 1.74 0.11 2.99; Zn -1.56 0.12 3.09", "its_own_atoms'_wavenumbers_cm⁻¹": [340, 255, 231], "trapped_electrons'_Kohn–Sham_level_from_the_conduction_edge_eV": {"r²SCAN": -0.57, "HSE06": -1.19, "DD-PBE0": -1.97, "HISS": -1.76, "HSE06, relaxed": -1.33}, "formation_energy_eV": {"r²SCAN": 0.42, "HSE06": 0.28, "DD-PBE0": -0.09, "HISS": 0.02, "HSE06, relaxed": 0.23}, "of_which_the_images'_correction_in_r²SCAN_eV": 0.07, "to_add_for_a_free_energy_eV": {"against": "1 bar of F₂ and 0.2 bar of O₂"}}], "between_the_charges'_forms_in_r²SCAN_Å": {"+1 and −1": 0.3}, "levels_from_the_conduction_edge_eV": {"(+1/−1)": {"r²SCAN": 0.92, "HSE06": 0.76, "DD-PBE0": 0.4, "HISS": 0.48, "HSE06, relaxed": 0.7}}, "stablest_of_these_charges_at_the_conduction_edge,_before_any_hop": {"r²SCAN": "+1", "HSE06": "+1", "DD-PBE0": "+1", "HISS": "+1", "HSE06, relaxed": "+1"}, "those_methods_agree_on_it": true, "formation_energy_of_this_site's_bare_vacancy,_before_any_settling_elsewhere,_by_charge_eV": {"+2": {"r²SCAN": 3.19, "HSE06": 3.28, "DD-PBE0": 4.04, "HISS": 4.29, "HSE06, relaxed": 3.4}, "0": {"r²SCAN": 3.76, "HSE06": 3.56, "DD-PBE0": 3.61, "HISS": 4.02, "HSE06, relaxed": 3.57}}, "energy_of_filling_it_from_½F₂,_with_electrons_at_the_conduction_edge_eV": {"from charge 0 to +1": {"r²SCAN": -5.18, "HSE06": -4.81, "DD-PBE0": -4.5, "HISS": -4.94, "HSE06, relaxed": -4.75}, "from charge +2 to +1": {"r²SCAN": -4.6, "HSE06": -4.52, "DD-PBE0": -4.93, "HISS": -5.22, "HSE06, relaxed": -4.58}}, "if_it_parts_into_that_vacancy_and_a_distant_ion": {"added_ions_compared_in_this_cell": 2, "formation_energy_of_the_lowest_at_−1_eV": {"r²SCAN": -3.24, "HSE06": -3.19, "DD-PBE0": -3.6, "HISS": -3.9, "HSE06, relaxed": -3.21}, "its_sum_with_the_neutral_vacancy's_eV": {"r²SCAN": 0.52, "HSE06": 0.37, "DD-PBE0": 0.01, "HISS": 0.12, "HSE06, relaxed": 0.36}, "that_sum_over_the_searched_form_at_−1_eV": {"r²SCAN": 0.1, "HSE06": 0.09, "DD-PBE0": 0.1, "HISS": 0.1, "HSE06, relaxed": 0.13}, "level_(+1/−1)_with_that_sum,_from_the_conduction_edge_eV": {"r²SCAN": 0.97, "HSE06": 0.81, "DD-PBE0": 0.45, "HISS": 0.52, "HSE06, relaxed": 0.77}}, "notes": ["In r²SCAN, HSE06, DD-PBE0, HISS and relaxed HSE06 it's a shallow donor here, unless the ion can leave its site behind, and this form at −1 is at most metastable."], "note_on_the_runs": "A run of rough relaxations has up to four, with the time of all and the steps of the longest.", "run_times": ["rough r²SCAN relaxations of a search, in our DFT code, 30 runs (171 atoms): 126 to 1,925 s each on 4 vCPUs (AMD EPYC, Intel Xeon).", "relaxations with a learned potential, and not DFT (171 atoms): 8 s on one shared H100.", "r²SCAN relaxation and single point, in our DFT code, 4 runs (171 atoms): 203 to 604 s each on 8 vCPUs (AMD EPYC, Intel Xeon).", "single points in HSE06, DD-PBE0, HISS, with the search for lower states, in our DFT code, 2 runs (171 atoms): 45 s each on one H100.", "HSE06 relaxation and single point, in our DFT code, 2 runs (171 atoms): 25 to 28 s each on one H100.", "r²SCAN force constants by finite differences, in our DFT code, 3 runs (171 atoms): 305 to 668 s each on 8 vCPUs (AMD EPYC, Intel Xeon).", "the molecule F₂ in each method, with its modes, in our DFT code (2 atoms): 270 s on 8 vCPUs (AMD EPYC).", "the molecule O₂ in each method, in our DFT code (2 atoms): 291 s on 8 vCPUs (AMD EPYC).", "rough r²SCAN relaxations of a search, in our DFT code (171 atoms): 52 s on 8 vCPUs (AMD EPYC).", "single points in HSE06, DD-PBE0, HISS, with the search for lower states, in our DFT code (171 atoms): 40 s on one H200.", "HSE06 relaxation and single point, in our DFT code (171 atoms): 24 s on one H200.", "single points in r²SCAN, HSE06, DD-PBE0, HISS, with the search for lower states, in our DFT code (171 atoms): 134 s on one H200.", "single points in HSE06, with the search for lower states, in our DFT code (171 atoms): 36 s on one H200."]}